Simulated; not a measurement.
{"material": "amorphous Ge₃₄Sb₂₃Te₂₂Se₂₁", "family": "selector and phase-change alloys", "design": {"base": "Ge", "second": "Te", "second_percent": 22, "third": "Sb", "third_percent": 23, "fourth": "Se", "fourth_percent": 21}, "nominal_atomic_percent": {"Ge": 34.0, "Sb": 23.0, "Se": 21.0, "Te": 22.0}, "method": "One cell of this glass, which learned potentials quenched from the melt and DFT then relaxed. One cell's values scatter about the glass's. The melts were cooled under a load, which was chosen to bring six trial glasses near their measured densities. So fast a quench leaves more disorder than a real glass has, and the composition may really crystallise or unmix. VASP then calculated the cells in r²SCAN+rVV10 at one k-point, without spin. A cell counts as relaxed if no force is over 0.15 eV/Å. A learned potential proposes how the ions follow a strain or a field, and directions in which it slides are pinned. That can leave one cell's modulus a fifth too high. The moduli are Voigt's averages, an upper bound. Neighbours are counted within 0.4 Å of the sum of their covalent radii but not across four-membered rings, and their means are over the atoms. The mean bond length averages each kind of bond's median. The formation energy is from the elements' crystals and molecules, whose runs had their own cutoff and k-meshes, with no correction. The electrons' responses are plain r²SCAN's. The spectrum is of independent electrons on a finer mesh, with the empty bands raised by HSE06's shift. Tauc's line is fitted where α is 100,000 to 400,000 per cm. The index is at 1550 nm, from that spectrum alone. The index leaves out the defects' absorption, below the Tauc gap or under 0.25 eV in r²SCAN. A nearly gapless cell's index can be a fifth from the others'.", "check_against_measurements": {"summary": "Against measurements on chalcogenide films and glasses, this method's mean error, and its root-mean-square error in a change, were: density 3% low and 4% (32 cases, and 1 with no value); Young's modulus 14% low and 20% (32 cases); index 7% high and 11% (18 cases); dielectric constant κ 4% high and 24% (8 cases, and 2 with no value); Tauc gap 22% low and 29% (27 cases). Over amorphous materials of all sorts, they were 1% high and 2% for 50 bond lengths, and 1% high and 13% for 53 coordination numbers. Between like materials the Tauc gap did no better than predicting no change. There were too few cases to judge dielectric constant κ. No formation energy or thermal conductivity was compared.", "properties": {"density": {"bar": "met", "least_change_taken_as_resolved": "10%"}, "Young's modulus": {"bar": "missed, with an error in a change of 20%, against a bar of 13% and 44% for predicting no change", "least_change_taken_as_resolved": "22%"}, "refractive index": {"bar": "missed, with an error in a change of 11%, against a bar of 3.5% and 22% for predicting no change", "least_change_taken_as_resolved": "13%"}, "mean bond length": {"bar": "missed, with an error in a change of 2.7% among films, against a bar of 2% and 22% for predicting no change", "least_change_taken_as_resolved": "4%"}, "mean coordination number": {"bar": "missed, with an error in a change of 13% (15% among films), against a bar of 10% and 69% for predicting no change", "least_change_taken_as_resolved": "17%"}}, "failed": {"Tauc gap, between like materials": "an error in a change of 29%, against a bar of 9% and 24% for predicting no change"}}, "atoms_in_the_cell": {"Ge": 33, "Sb": 22, "Se": 20, "Te": 21}, "density_g_per_cm3": 5.528, "youngs_modulus_gpa": 34.337, "mean_coordination": 2.958, "mean_bond_length_angstrom": 2.65, "formation_energy_ev_per_atom": -0.015, "bulk_modulus_gpa": 22.7, "shear_modulus_gpa": 13.758, "failures": [], "structure_from_the_learned_potential": {"cubic_cell_side_angstrom": 14.137, "positions_angstrom": {"Ge": [[2.14, 12.927, 4.995], [12.837, 7.125, 2.669], [3.442, 2.543, 13.568], [7.992, 13.299, 3.434], [3.142, 10.655, 2.099], [2.059, 8.344, 4.838], [0.619, 6.515, 5.782], [10.431, 12.686, 0.099], [11.373, 5.466, 7.604], [8.569, 2.976, 9.157], [4.899, 1.319, 7.388], [10.828, 2.568, 9.979], [4.907, 1.764, 9.811], [7.238, 1.341, 10.518], [11.516, 0.163, 12.744], [10.066, 2.015, 13.381], [9.784, 9.417, 10.866], [8.164, 12.587, 13.214], [5.44, 4.236, 1.829], [1.03, 9.985, 13.59], [4.164, 6.975, 4.544], [12.491, 6.413, 0.338], [3.733, 11.206, 7.913], [0.37, 8.889, 3.08], [3.316, 0.075, 10.956], [13.479, 10.28, 8.73], [7.607, 10.242, 11.863], [8.903, 5.919, 12.816], [3.893, 8.537, 0.707], [12.712, 8.28, 12.688], [11.357, 8.999, 5.768], [6.791, 13.833, 7.267], [9.15, 6.548, 8.197]], "Sb": [[10.697, 2.917, 1.618], [4.955, 5.687, 6.838], [13.707, 0.204, 9.369], [7.518, 1.18, 13.197], [0.87, 12.992, 11.562], [1.32, 10.584, 6.258], [8.353, 3.02, 6.469], [7.225, 9.543, 5.917], [10.894, 4.076, 5.373], [3.981, 13.065, 3.049], [6.249, 8.387, 10.175], [8.744, 9.432, 1.925], [1.937, 2.985, 11.352], [7.518, 12.949, 9.657], [1.609, 5.429, 12.957], [10.942, 13.999, 10.182], [1.591, 2.566, 5.616], [1.814, 14.083, 1.472], [2.441, 0.262, 7.238], [8.261, 3.025, 3.199], [12.967, 3.77, 8.957], [2.198, 7.929, 9.487]], "Se": [[12.861, 7.32, 7.159], [0.642, 10.986, 1.801], [5.141, 4.267, 13.608], [10.658, 7.256, 11.523], [6.07, 1.937, 2.269], [4.708, 8.896, 7.988], [13.409, 12.499, 7.607], [10.273, 5.652, 0.864], [3.553, 5.384, 2.807], [9.223, 8.942, 8.532], [13.803, 4.413, 0.215], [1.498, 7.818, 0.695], [7.388, 5.382, 2.515], [1.529, 10.409, 10.034], [13.22, 10.325, 4.733], [10.807, 7.529, 3.835], [4.161, 3.962, 10.249], [2.417, 2.503, 1.587], [3.486, 10.823, 13.74], [10.853, 3.792, 12.026]], "Te": [[14.106, 6.573, 10.95], [11.926, 10.933, 10.957], [7.887, 6.299, 5.924], [1.919, 5.01, 7.487], [5.609, 11.961, 5.908], [4.823, 12.033, 10.288], [4.328, 0.082, 13.404], [9.14, 0.275, 6.289], [12.719, 2.168, 6.605], [7.003, 11.694, 1.289], [7.343, 8.202, 13.581], [13.93, 1.078, 13.035], [13.988, 5.046, 3.786], [11.176, 10.252, 0.714], [7.592, 5.318, 9.913], [3.977, 7.596, 11.661], [0.194, 0.186, 3.893], [5.812, 8.793, 3.569], [4.763, 3.151, 5.493], [10.472, 13.964, 2.423], [9.242, 11.06, 4.49]]}}, "structure_relaxed_by_dft": {"cubic_cell_side_angstrom": 14.101, "positions_angstrom": {"Ge": [[2.069, 12.926, 4.939], [12.757, 7.094, 2.599], [3.431, 2.549, 13.477], [7.95, 13.193, 3.462], [3.227, 10.624, 2.048], [2.045, 8.363, 4.763], [0.655, 6.482, 5.714], [10.234, 12.68, 0.101], [11.438, 5.523, 7.658], [8.485, 3.24, 9.325], [4.955, 1.289, 7.388], [10.798, 2.686, 9.981], [4.942, 1.753, 9.816], [7.29, 1.387, 10.554], [11.466, 0.131, 12.752], [10.104, 2.032, 13.41], [9.648, 9.351, 11.005], [7.951, 12.856, 13.096], [5.319, 4.247, 1.87], [1.224, 9.848, 13.436], [4.182, 6.995, 4.594], [12.4, 6.25, 0.303], [3.544, 11.402, 7.863], [0.41, 8.787, 2.894], [3.416, 14.022, 10.838], [13.106, 10.277, 8.622], [7.439, 9.986, 12.1], [8.85, 5.614, 12.877], [3.991, 8.384, 0.859], [12.599, 8.09, 12.647], [11.391, 9.072, 5.704], [6.846, 13.739, 7.331], [9.205, 6.607, 8.311]], "Sb": [[10.639, 2.725, 1.785], [5.128, 5.787, 6.898], [13.695, 0.172, 9.413], [7.512, 1.597, 13.225], [0.968, 12.862, 11.512], [1.148, 10.555, 6.131], [8.429, 2.988, 6.631], [7.197, 9.514, 6.102], [10.911, 4.094, 5.458], [4.04, 13.009, 3.07], [6.426, 8.733, 9.849], [8.728, 9.332, 1.892], [1.885, 2.873, 11.272], [7.543, 12.861, 9.776], [1.535, 5.389, 12.728], [10.911, 14.064, 10.154], [1.676, 2.65, 5.529], [1.895, 14.003, 1.401], [2.439, 0.325, 7.196], [8.089, 2.767, 3.248], [13.016, 3.806, 8.999], [2.25, 7.966, 9.127]], "Se": [[12.946, 7.379, 7.09], [0.741, 10.93, 1.675], [4.941, 4.448, 13.614], [10.518, 7.14, 11.567], [5.763, 1.921, 2.269], [4.077, 9.024, 7.437], [13.25, 12.544, 7.542], [10.214, 5.495, 0.977], [3.474, 5.387, 2.918], [9.463, 9.0, 8.561], [13.86, 4.359, 0.245], [1.568, 7.708, 0.685], [7.359, 5.205, 2.599], [1.283, 10.325, 9.793], [13.148, 10.379, 4.488], [10.769, 7.569, 3.811], [4.056, 3.934, 10.173], [2.38, 2.477, 1.516], [3.703, 10.616, 13.677], [11.034, 3.806, 12.115]], "Te": [[13.934, 6.512, 10.796], [11.835, 10.884, 10.969], [8.014, 6.336, 5.955], [1.978, 4.959, 7.401], [5.577, 11.929, 5.917], [4.896, 11.794, 10.262], [4.43, 0.105, 13.313], [9.247, 0.238, 6.437], [12.779, 2.196, 6.559], [7.031, 11.674, 1.289], [7.324, 7.935, 13.803], [13.929, 0.906, 13.101], [13.923, 5.013, 3.742], [11.089, 10.24, 0.584], [7.341, 5.716, 9.987], [4.114, 7.721, 11.235], [0.182, 0.228, 3.725], [5.901, 8.727, 3.638], [4.944, 3.214, 5.556], [10.515, 13.78, 2.502], [9.184, 11.042, 4.725]]}}, "run_times": ["melt and quench on a learned NEP in LAMMPS, and an anneal on PET-MAD-S 1.6, 6 runs (96 to 104 atoms): 788 to 988 s each on 4 vCPUs (AMD EPYC, Intel Xeon).", "r²SCAN+rVV10 relaxation in VASP, 6 runs (96 to 104 atoms): 399 to 1,199 s each on 16 vCPUs (AMD EPYC, Intel Xeon).", "r²SCAN response to a field in VASP, 3 runs (96 to 104 atoms): 2,030 to 2,713 s each on 16 vCPUs (AMD EPYC, Intel Xeon).", "r²SCAN+rVV10 force constants in VASP, 3 runs (96 to 104 atoms): 358 to 571 s each on 16 vCPUs (AMD EPYC, Intel Xeon).", "r²SCAN+rVV10 elastic constants in VASP, 6 runs (96 to 104 atoms): 617 to 1,210 s each on 16 vCPUs (AMD EPYC, Intel Xeon).", "HSE06 levels in VASP, 4 runs (96 to 104 atoms): 166 to 254 s each on 16 vCPUs (AMD EPYC, Intel Xeon).", "r²SCAN optical spectrum in VASP, 4 runs (96 to 104 atoms): 317 to 740 s each on 16 vCPUs (AMD EPYC, Intel Xeon).", "r²SCAN response to a field in VASP, with no result: 3,536 s on 16 vCPUs (Intel Xeon)."]}